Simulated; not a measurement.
{"formula": "C14H12AgN3O5", "space_group": "P-1", "property": "spin–orbit splittings at the band edges", "method": {"name": "r²SCAN with spin–orbit coupling", "program": "dft", "known_error": "In our tests on 11 semiconductors with no atom heavier than tellurium, r²SCAN's split-off energies were typically 5% under the measured ones (in Carrier and Wei, arXiv:cond-mat/0403409), while its gaps are usually too narrow, and its spin splittings have had only one test against measurement (Sakano et al., arXiv:1205.3005)."}, "notes": ["The bands, and so the gap, were made self-consistent with spin–orbit coupling, with no atom moved.", "The crystal has an inversion, which with time reversal keeps every level twofold, so no band's spins are split.", "Coordinates of k are in the reciprocal axes of the conventional cell.", "The remaining notes are on the crystal's structure and ground state.", "r²SCAN+rVV10 puts Cu's and Ag's filled d levels too high, so such a compound's gap is typically 0.6 to 1.1 eV too narrow, and can close."], "values": {"r²SCAN_gap_without_the_coupling_eV": 2.44, "r²SCAN_gap_with_the_coupling_eV": 2.4, "valence_top_at": "near k = (0.44, 0.29, −0.44)", "conduction_bottom_at": "zone-boundary point k = (0, 0.5, −0.5)", "valence_spin_splitting_meV": 0, "valence_spin_splitting_coefficient_α_eV_Å": 0, "conduction_spin_splitting_meV": 0, "conduction_spin_splitting_coefficient_α_eV_Å": 0}, "structure": {"cell": {"a": 6.566, "b": 10.096, "c": 10.567, "alpha": 104.3, "beta": 92.48, "gamma": 94.09}, "sites": [["Ag", "2i", 0.2062, 0.3174, 0.1404], ["C", "2i", 0.1177, 0.675, 0.5061], ["C", "2i", 0.1793, 0.6409, 0.282], ["C", "2i", 0.1974, 0.7839, 0.2954], ["C", "2i", 0.2312, 0.8304, 0.1862], ["C", "2i", 0.2386, 0.5963, 0.0629], ["C", "2i", 0.2534, 0.7373, 0.0654], ["C", "2i", 0.2655, 0.4972, 0.9423], ["C", "2i", 0.252, 0.0336, 0.7224], ["C", "2i", 0.2936, 0.7808, 0.9502], ["C", "2i", 0.2724, 0.2709, 0.8303], ["C", "2i", 0.3078, 0.544, 0.83], ["C", "2i", 0.3221, 0.6871, 0.8364], ["C", "2i", 0.3163, 0.3071, 0.7129], ["C", "2i", 0.3347, 0.4436, 0.7143], ["O", "2i", 0.1408, 0.5838, 0.3811], ["O", "2i", 0.1764, 0.1578, 0.2482], ["O", "2i", 0.2824, 0.0999, 0.4226], ["O", "2i", 0.2504, 0.1409, 0.8402], ["O", "2i", 0.3785, 0.3019, 0.3971], ["N", "2i", 0.1994, 0.5511, 0.1699], ["N", "2i", 0.2495, 0.3628, 0.9409], ["N", "2i", 0.2818, 0.1877, 0.3581], ["H", "2i", -0.0004, 0.7438, 0.4985], ["H", "2i", 0.071, 0.6103, 0.5699], ["H", "2i", 0.1858, 0.8565, 0.3883], ["H", "2i", 0.1334, 0.0437, 0.6505], ["H", "2i", 0.2391, 0.9396, 0.1928], ["H", "2i", 0.2637, 0.7335, 0.5433], ["H", "2i", 0.216, 0.9391, 0.7515], ["H", "2i", 0.3041, 0.89, 0.9561], ["H", "2i", 0.3565, 0.7185, 0.7483], ["H", "2i", 0.3367, 0.2299, 0.6241], ["H", "2i", 0.3719, 0.4743, 0.626], ["H", "2i", 0.4015, 0.034, 0.6808]], "relaxed_in": "r²SCAN+rVV10", "starting_structure": "a measured one from the Crystallography Open Database"}, "ground_state": {"method": "r²SCAN+rVV10", "program": "dft", "energy_above_hull_meV_per_atom": 353, "magnetic_order": "none"}, "notes_on_the_results": {"notes": ["Without the coupling, neither edge is a threefold level that lies clear of the other bands, so no split-off energy is given.", "The remaining notes are on the crystal's structure and ground state.", "Its volume ends 7% smaller than in the measured structure from which it began. The calculation leaves out thermal and zero-point expansion."]}, "run_times": {"this_property": ["r²SCAN single point, 2 runs (70 atoms): 8 s (18 k-points) and 32 s (60 k-points) on 16 vCPUs.", "r²SCAN single point with band energies, 2 runs (70 atoms, 18 k-points): 27 s (bands at 29 k-points) and 71 s (bands at 90 k-points) on 16 vCPUs (Intel Xeon).", "r²SCAN+SOC single point with band energies (70 atoms, 18 k-points, with a search for the band edges over many further k-points): 26 s on 16 vCPUs (AMD EPYC).", "Together these used 44 vCPU-minutes."]}}